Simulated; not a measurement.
{"material": "A free film of polar orthorhombic (Pca2₁) ZrO2 with (101) faces, 8 layers of cations thick, in a 1×2 cell, at its crystal's own lattice, with 3 × (OH⁻ added on the polarisation's positive face and H⁺ added on its negative one) in the cell", "series": ["A free film of polar orthorhombic (Pca2₁) ZrO2 with (101) faces, 8 layers of cations thick, in a 1×2 cell, at its crystal's own lattice. What changes is what cancels the polarisation's bound charge.", "A free film of a compound in the phase polar orthorhombic (Pca2₁) with (101) faces, 8 layers of cations thick, in a 1×2 cell, at its crystal's own lattice, with 3 × (OH⁻ added on the polarisation's positive face and H⁺ added on its negative one) in the cell. What changes is the compound.", "A free film of polar orthorhombic (Pca2₁) ZrO2 with (101) faces, 8 layers of cations thick, in a 1×2 cell, at its crystal's own lattice, with n × (OH⁻ added on the polarisation's positive face and H⁺ added on its negative one) in the cell. What changes is the number n."], "method": "Plane-wave PAW DFT in VASP 6.6.1, with static nuclei and a 600 eV cutoff, on a neutral periodic film of Zr32O67H6 with 14 Å of vacuum and a dipole correction. It was cut from the crystal's r²SCAN+rVV10 structure (indexed on a cell of 5.273, 5.062 and 5.085 Å at 90.0°, 90.0° and 90.0°), with a face of 5.062 × 14.651 Å at 90.0°. Energies are on a 2×1 k-mesh that is shifted off Γ. Levels are on a 2×1 one with Γ, which can miss a band's edge, and so are HSE06's energies, as differences from r²SCAN+rVV10's. One-shot HSE06 is HSE06's energy and levels on r²SCAN+rVV10's orbitals, without self-consistency. There is no vibrational energy, substrate or electrode. The learned potential PET-MAD, with an electrostatic term of ours, relaxed 1119 arrangements of a face on 1 cut of the crystal, with the inside held, and then 48 whole films. It also relaxed 5 starts made from the forms that like films take at another thickness or strain, in a smaller cell or in a like compound. This film comes from such a start. With steps from PET-MAD, r²SCAN+rVV10 relaxed 7 structures, and this is the lowest that keeps the phase. The others ended +0.05, +0.14, +0.14, +0.55, +0.58 and +0.59 eV from it. No larger cell was searched, and no other phase unless this film or a like one fell into it. Its cations were cut only as they can be in the face's smallest cell. Every atom was free, with no symmetry. The other functionals' values are single points on that structure and on its crystal's. By our own marks, a film keeps its phase if at most a twentieth of its middle layers' bonds break, as few are new, and as vectors they lie within 0.35 Å of the crystal's on average. A bond that moves by over 1.2 Å counts as broken.", "known_errors": ["We have no measured energy for this sort of ending.", "The crystals' ionisation energies in HSE06, one-shot or self-consistent, against 9 from photoemission on oxides and GaN: 7% off on average (our mark is 10%), and 3 are too large in size; the changes between them are 71% off (mark 50%), and 24 of 27 go the right way. This missed our marks.", "A search with twice the effort, from another seed, found a lower form, by over 0.02 J/m², in 3 of 34 films with an ending or moved ions that keep their phase. The largest gain was 0.09 J/m², or 8% of their mean surface energy.", "The records give the forms so found, but a film with no such start may have missed as much.", "With hydrogen on the faces, the levels depend on which of several nearly tied arrangements is lowest. In 33 of our first 94 watered films with several forms, those within 0.1 eV of each other differed by over 0.5 eV in the vacuum's step, and by up to 1.9 eV, or 30% of an ionisation energy.", "In PBEsol, Quantum ESPRESSO's energies for each area differ from VASP's by 1.1% on average, in 82 of our bare films.", "On average over the 319 of our bare ZrO2 films that had both, one-shot HSE06 differs from self-consistent HSE06 by 0.2% in the energy for each area, +0.05 eV (+0.6%) in the ionisation energy and +0.12 eV (+2.4%) in the gap."], "doubts": ["Some of these results are doubtful; see the notes after them."], "thickness_at_the_crystal's_density_nm": 1.46, "r²SCAN+rVV10_phase": "Of the 162 bonds that its middle has as cut, it has broken 0, and it has made 0 new. As vectors they lie 0.18 Å from the crystal's. The coordination there is 6.8. So it keeps its phase.", "energies": {"about": "The film's energy over that of its crystal and the gases, for the area of its two faces, so it's their mean. The cell takes up 3 H2O, as free molecules at 0 K.", "excess_energy_J_per_m2": {"r²SCAN+rVV10": 1.238, "r²SCAN": 1.07, "PBEsol": 1.013, "LDA": 1.125, "one-shot HSE06": 1.07, "spread_as_percent_of_the_main_value": 18}, "the_compound's_usual_phase": "monoclinic (P2₁/c)", "the_film's_energy_over_that_phase's_crystal_and_the_gases_meV_per_cation": {"r²SCAN+rVV10": 392.9, "r²SCAN": 359.5, "PBEsol": 345.4, "LDA": 365.5, "one-shot HSE06": 372.0}, "its_own_crystal's_part_of_that_meV_per_cation": {"r²SCAN+rVV10": 34.8, "r²SCAN": 50.0, "PBEsol": 52.3, "LDA": 40.1, "one-shot HSE06": 62.4}, "energy_of_the_change_from_the_bare_film_eV": {"for": "each pair of charges", "r²SCAN+rVV10": -2.793, "r²SCAN": -2.565, "PBEsol": -2.378, "LDA": -2.771, "one-shot HSE06": -2.19, "methods_agree_on_the_sign": "yes"}}, "r²SCAN+rVV10_stress": {"about": "The film's stress beyond its crystal's, as the mean of its two faces. It's positive where a face would shrink, and x is along the cell's first axis.", "excess_stress_N_per_m": {"xx": 1.23, "yy": 5.81, "xy": -0.48}}, "r²SCAN+rVV10_polarisation": {"the_crystal's_bound_charge_by_formal_charges": "1.82 e on each face of the cell (39 μC/cm²), positive on the bottom", "opposite_charge_of_the_moved_ions_e": 3, "cations'_mean_shift_against_the_anions_along_x_y_and_the_normal_A": {"in_the_crystal": [0.0, -0.201, -0.208], "in_the_film's_middle": [-0.005, -0.262, -0.314]}, "about_that_shift": "The film's is the crystal's, plus the mean change in each middle cation's offset from the centre of the 8 anions that are its nearest in the unstrained crystal.", "that_shift_in_the_middle_along_the_crystal's_as_percent_of_it": 141}, "levels_eV": {"the_top's_vacuum_over_the_bottom's": {"r²SCAN+rVV10": -0.9, "r²SCAN": -0.9, "PBEsol": -0.83, "LDA": -0.82}, "about_the_edges": "Against the vacuum beside each face. The film's own edges are its last filled and first empty levels, wherever in the film they lie. The crystal's edges are those of the bulk, placed by the mean potential at the middle layers' cations, so they leave out surface states and confinement.", "the_film's_own_edges": {"r²SCAN+rVV10": {"top": {"ionisation_energy": 5.36, "electron_affinity": 1.75}, "bottom": {"ionisation_energy": 6.26, "electron_affinity": 2.66}, "gap": 3.61}, "one-shot HSE06": {"top": {"ionisation_energy": 6.08, "electron_affinity": 1.34}, "bottom": {"ionisation_energy": 6.98, "electron_affinity": 2.24}, "gap": 4.74}}, "the_crystal's_edges": {"r²SCAN+rVV10": {"top": {"ionisation_energy": 5.56, "electron_affinity": 1.17}, "bottom": {"ionisation_energy": 6.46, "electron_affinity": 2.08}, "gap": 4.38}, "one-shot HSE06": {"top": {"ionisation_energy": 6.3, "electron_affinity": 0.7}, "bottom": {"ionisation_energy": 7.21, "electron_affinity": 1.6}, "gap": 5.6}}, "change_in_the_crystal's_ionisation_energy_from_the_bare_film_as_the_faces'_mean": {"r²SCAN+rVV10": -0.78, "one-shot HSE06": -0.78, "methods_agree_on_the_sign": "yes"}}, "r²SCAN+rVV10_structure": {"about": "Coordinations are Hoppe's effective ones, with their weighted bond lengths. An anion's charge is Bader's, with its hydrogens'. A face's anions are those down to 1.2 Å under its outer layer of cations.", "space_group_within_0.05_A": "P1", "its_cut_leaves_two_like_faces": false, "the_crystal": {"coordination": 6.8, "bond_A": 2.148, "bader_charge_e": 2.68, "anions": ["8 O on 3 cations at 2.12 Å, -1.33 e", "8 O on 4 cations at 2.19 Å, -1.35 e"]}, "layers_of_cations_from_the_top": {"coordination": [5.1, 6.4, 6.7, 6.7, 6.7, 7.1, 6.7, 5.3], "bond_A": [2.081, 2.14, 2.145, 2.149, 2.154, 2.178, 2.168, 2.109], "bader_charge_e": [2.61, 2.67, 2.67, 2.68, 2.68, 2.68, 2.66, 2.63]}, "spacings_between_them_A": [1.691, 1.893, 1.786, 1.84, 1.807, 1.776, 1.745], "their_changes_from_the_crystal's_percent": [-7.6, 3.5, -2.4, 0.5, -1.3, -3.0, -4.6], "each_face's_anions_and_any_foreign_ones_inside": {"top": ["2 O on 2 cations at 2.05 Å, -1.30 e", "5 O on 3 cations at 2.15 Å, -1.32 e", "3 OH on 2 cations at 2.23 Å, -0.72 e"], "bottom": ["1 O on 2 cations at 2.06 Å, -1.31 e", "5 O on 3 cations at 2.18 Å, -1.32 e", "3 OH on 2 cations at 2.25 Å, -0.72 e"]}, "cell_A": [[5.062, 0.0, 0.0], [0.0, 14.651, 0.0], [0.0, 0.0, 29.0]], "fractional_positions": {"H": "0.0976 0.4870 0.7582; 0.0890 0.9836 0.7580; 0.1599 0.7745 0.7505; 0.8447 0.6106 0.2469; 0.9005 0.1380 0.2462; 0.9331 0.9150 0.2418", "O": "0.8974 0.9847 0.7577; 0.9059 0.4879 0.7572; 0.5923 0.7375 0.7307; 0.5752 0.2340 0.7290; 0.0969 0.8068 0.7238; 0.0705 0.3022 0.7212; 0.4697 0.4979 0.7204; 0.4671 0.9928 0.7203; 0.0783 0.6173 0.6929; 0.0674 0.1109 0.6919; 0.4619 0.3644 0.6625; 0.9262 0.9232 0.6618; 0.9232 0.4309 0.6611; 0.4562 0.8631 0.6606; 0.5293 0.1220 0.6580; 0.5382 0.6248 0.6570; 0.9233 0.7450 0.6287; 0.9286 0.2438 0.6286; 0.5436 0.4946 0.5993; 0.0814 0.5627 0.5993; 0.5447 0.9929 0.5990; 0.0720 0.0567 0.5984; 0.4634 0.2512 0.5963; 0.4588 0.7503 0.5946; 0.0811 0.3766 0.5683; 0.0833 0.8752 0.5668; 0.4528 0.1229 0.5363; 0.9197 0.1900 0.5350; 0.9153 0.6941 0.5349; 0.4536 0.6242 0.5346; 0.5419 0.3805 0.5339; 0.5440 0.8794 0.5313; 0.9039 0.5092 0.5084; 0.9100 0.0068 0.5055; 0.0867 0.3281 0.4760; 0.5382 0.2536 0.4744; 0.0872 0.8277 0.4733; 0.5428 0.7530 0.4706; 0.4434 0.5089 0.4699; 0.4457 0.0102 0.4686; 0.0951 0.6401 0.4460; 0.0773 0.1388 0.4413; 0.8973 0.4688 0.4170; 0.9009 0.9690 0.4131; 0.4554 0.3881 0.4097; 0.4505 0.8878 0.4075; 0.5381 0.1431 0.4073; 0.5592 0.6369 0.4042; 0.8931 0.2811 0.3922; 0.8981 0.7838 0.3885; 0.1067 0.6214 0.3552; 0.5677 0.0247 0.3457; 0.4292 0.2750 0.3454; 0.4509 0.7726 0.3446; 0.1047 0.1103 0.3445; 0.5601 0.5181 0.3400; 0.0965 0.4485 0.3391; 0.1168 0.9349 0.3330; 0.8945 0.2844 0.3044; 0.9093 0.7689 0.2984; 0.5374 0.1477 0.2824; 0.5578 0.9070 0.2821; 0.4161 0.6604 0.2748; 0.8909 0.5727 0.2728; 0.3478 0.3947 0.2621; 0.0910 0.1379 0.2499; 0.1249 0.9160 0.2423", "Zr": "0.7165 0.1075 0.7201; 0.7216 0.6073 0.7195; 0.7426 0.3714 0.7173; 0.7207 0.8756 0.7157; 0.2566 0.2389 0.6683; 0.2640 0.7357 0.6613; 0.2738 0.4998 0.6557; 0.2681 0.0000 0.6541; 0.7304 0.3639 0.6003; 0.7304 0.8633 0.5975; 0.7315 0.1318 0.5912; 0.7343 0.6302 0.5892; 0.2634 0.4947 0.5371; 0.2639 0.9930 0.5359; 0.2673 0.2610 0.5317; 0.2679 0.7602 0.5272; 0.7285 0.1213 0.4740; 0.7285 0.6217 0.4721; 0.7267 0.3914 0.4683; 0.7297 0.8900 0.4638; 0.2662 0.2570 0.4157; 0.2627 0.7519 0.4109; 0.2590 0.5247 0.4016; 0.2627 0.0219 0.4008; 0.7525 0.3884 0.3546; 0.7446 0.8895 0.3488; 0.7355 0.1634 0.3443; 0.7397 0.6604 0.3364; 0.2710 0.5224 0.2894; 0.2992 0.0236 0.2884; 0.2808 0.7960 0.2829; 0.2605 0.2647 0.2825"}}, "notes_on_the_results": {"doubts": ["By formal charges, the crystal's polarisation and any moved ions leave over 11 μC/cm² on each face. So its energy and stress include those of the field and the changed polarisation throughout it, and aren't its faces' own.", "The bare film that its change counts from is only metastable, 0.24 J/m² over one that has left the phase, in r²SCAN+rVV10."]}, "run_times": ["a crystal's r²SCAN+rVV10 relaxation in VASP, with steps from PET-MAD, 10 runs (12 to 24 atoms): 274 to 1,537 s each on 16 vCPUs (AMD EPYC, Intel Xeon).", "a search of the faces with the learned potential PET-MAD, 5 runs (48 to 105 atoms): 233 to 1,547 s each on 16 vCPUs (AMD EPYC, Intel Xeon).", "a film's r²SCAN+rVV10 relaxation in VASP, with steps from PET-MAD, 9 runs (105 atoms): 1,342 to 2,394 s each on 32 vCPUs (AMD EPYC, Intel Xeon).", "relaxations with the learned potential PET-MAD, 8 runs (48 to 105 atoms): 41 to 152 s each on 8 vCPUs (AMD EPYC, Intel Xeon).", "a film's single points in VASP, in r²SCAN+rVV10, r²SCAN, PBEsol and the LDA, with Bader's charges by critic2 (105 atoms): 2,681 s on 32 vCPUs (Intel Xeon).", "a film's one-shot HSE06 single point in VASP, after one in r²SCAN+rVV10 (105 atoms): 1,688 s on 32 vCPUs (Intel Xeon).", "a crystal's single points in VASP, in r²SCAN+rVV10, r²SCAN, PBEsol and the LDA, with Bader's charges by critic2, 3 runs (12 to 24 atoms): 179 to 388 s each on 16 vCPUs (AMD EPYC).", "a crystal's one-shot HSE06 single point in VASP, after one in r²SCAN+rVV10 (24 atoms): 204 s on 16 vCPUs (AMD EPYC).", "a crystal's one-shot HSE06 single point in VASP, after one in r²SCAN+rVV10, 3 runs (12 atoms): 143 to 197 s each on 8 vCPUs (AMD EPYC, Intel Xeon).", "a film's r²SCAN+rVV10 relaxation in VASP, with steps from PET-MAD, 9 runs (48 atoms): 327 to 2,246 s each on 16 vCPUs (AMD EPYC, Intel Xeon).", "a film's single points in VASP, in r²SCAN+rVV10, r²SCAN, PBEsol and the LDA, with Bader's charges by critic2 (48 atoms): 730 s on 16 vCPUs (AMD EPYC).", "a film's one-shot HSE06 single point in VASP, after one in r²SCAN+rVV10 (48 atoms): 880 s on 16 vCPUs (AMD EPYC).", "a film's HSE06 single point in VASP, after one in r²SCAN+rVV10 (48 atoms): 4,817 s on 32 vCPUs (Intel Xeon).", "a crystal's single points in VASP, in r²SCAN+rVV10, r²SCAN, PBEsol and the LDA, with Bader's charges by critic2 (12 atoms): 180 s on 8 vCPUs (AMD EPYC).", "a crystal's HSE06 single point in VASP, after one in r²SCAN+rVV10 (12 atoms): 1,358 s on 32 vCPUs (AMD EPYC).", "a crystal's r²SCAN+rVV10 relaxation in VASP, with steps from PET-MAD, 2 runs (12 atoms): 330 to 446 s each on 8 vCPUs (Intel Xeon).", "a molecule's r²SCAN+rVV10 relaxation in VASP, and its single points in the other functionals (3 atoms): 457 s on 16 vCPUs (AMD EPYC)."]}